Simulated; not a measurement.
{"formula": "Ba3Cr2H12", "space_group": "P-3m1", "property": "refractive index and optical absorption", "method": {"name": "r²SCAN by independent particles, moved to HSE06's gap, without excitons, local fields, phonons or spin–orbit coupling", "program": "dft", "known_error": "We have no test on magnets, and in our tests on 54 other crystals with direct gaps over 1.2 eV, it missed the refractive index measured below the gap by 3% on average."}, "notes": ["In a magnet one shift for all transitions is crude, and those within an ion's own shell, which colour many such crystals, are missing.", "HSE06 can open a false gap in a magnetic chalcogenide, pnictide or intermetallic compound of V, Cr, Fe, Co or Ni that is really a metal, or make a real gap far too wide: in one of our tests three times the measured one.", "The onsets share the error of HSE06's gap. In our tests on 44 magnetic insulators of 3d metals, HSE06 missed the measured gap, mostly an edge of absorption, by 0.7 eV on average, and was usually too wide.", "The remaining notes are on the crystal's structure and ground state.", "r²SCAN can choose the wrong magnetic order, or give one to a crystal that really has none."], "caution": "The crystal's structure or ground state is in some doubt; see the notes after the results.", "values": {"refractive_index_at_long_wavelengths": 1.88, "electronic_permittivity": 3.55, "refractive_index_at_589_nm": 1.93, "refractive_index_at_589_nm_by_polarisation": {"across c": 1.94, "along c": 1.92}, "birefringence_at_long_wavelengths": 0.011, "birefringence_at_589_nm": 0.011, "abbe_number": 26, "onset_of_direct_absorption_at_1_per_μm_eV": 4.63, "onset_above_band_gap_eV": 0.24, "onset_of_direct_absorption_at_10_per_μm_eV": 5.25, "direct_absorption_at_589_nm_per_μm": 0, "efficiency_of_an_ideal_solar_cell_0.5_μm_thick_by_direct_absorption_percent": 0.0}, "structure": {"cell": {"a": 5.447, "c": 9.171}, "sites": [["Ba", "1a", 0, 0, 0], ["Ba", "2d", "1/3", "2/3", 0.3636], ["Cr", "2d", "1/3", "2/3", 0.7588], ["H", "6i", 0.1877, 0.8123, 0.6435], ["H", "6i", 0.4859, 0.5141, 0.8611]], "relaxed_in": "r²SCAN", "starting_structure": "a guess, made by putting other elements into another crystal's structure, and relaxing or resizing it with learned potentials"}, "ground_state": {"method": "r²SCAN", "program": "dft", "energy_above_hull_meV_per_atom": 11, "magnetic_order": "antiferromagnetic"}, "notes_on_the_results": {"notes": ["Every transition is moved up by 1.46 eV, which makes the least direct gap 4.43 eV, as in HSE06. The band gap in HSE06 is 4.39 eV, and without phonons nothing is absorbed between the two.", "The transition across r²SCAN's least direct gap is forbidden or nearly so: its Kane energy 2|p|²/m is under 0.01 eV. The first transition at that point whose mean Kane energy is 1 eV or more lies 0.81 eV higher.", "Up to 11 eV, the mean ε₂, smoothed by 0.1 eV, has peaks of 4.7 at 5.8 eV, 4.5 at 6.8 eV and 4.7 at 9.2 eV.", "The remaining notes are on the crystal's structure and ground state.", "Without a U, the gap in r²SCAN of a compound with moments on an open d shell can be several times too narrow."]}, "run_times": {"this_property": ["HSE06 single point with band energies (34 atoms, 36 k-points, bands at 4 k-points, spin-polarised): 1.8 min on 16 vCPUs (Intel Xeon).", "r²SCAN single point with independent-particle optics (34 atoms, 98 k-points, 221 bands, k·p interpolation between the k-points, spin-polarised): 91 s on 16 vCPUs (Intel Xeon).", "r²SCAN single point with independent-particle optics (34 atoms, 98 k-points, 1 k-point for the optics, 103 empty bands, spin-polarised): 47 s on 16 vCPUs (Intel Xeon).", "Together these used 66 vCPU-minutes."]}}